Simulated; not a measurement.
{"formula": "Zn2P2O7", "space_group": "C2/m", "property": "point defect", "of": {"defect": "interstitial O"}, "method": {"name": "HSE06 supercell at one k-point, with the atoms held where r²SCAN left them after a search in PBEsol, and corrected for its size", "program": "VASP 6.6.1, with our DFT code for the band gap and the permittivities, and pydefect 0.10.1 for the correction", "known_error": "This sort of defect wasn't checked systematically, but donors' levels deeper than 0.1 eV were 0.3 eV from measured ones on average, and anion vacancies' 0.5 eV."}, "notes": ["Charges from 0 to −2 were calculated, in a supercell of 88 atoms whose images lie 9.7 Å apart. There, at one k-point, VASP relaxed nine defect structures with PBEsol, and then, with r²SCAN, the best at each charge that the defect held. A relaxation stops, often at its first step in the second functional, once it is predicted to gain under 4 meV more in the first or 8 meV in the second, and that gain is counted. One that runs out of steps may have up to 50 meV left. The size correction (after Kumagai and Oba) uses a static permittivity of 8 to 27 by axis.", "Only a few of its possible places were calculated, so a lower one may have been missed. Only the nearest neighbours are listed, so longer bonds may be left out.", "The remaining notes are on the crystal's structure and ground state.", "A real form can lie above another if it is made at high pressure or temperature. DFT can also misrank two forms, as r²SCAN puts rutile above anatase, and hcp Co above bcc.", "The gap in r²SCAN is typically 20 to 30% too narrow, by our tests."], "caution": "Some of these results are doubtful; see the notes after them.", "values": {"host_band_gap_eV": 5.93, "stable_charges": [0, -2], "further_charges_may_be_stable": true, "transition_levels": [{"charges": "0/-2", "above_valence_band_eV": 2.35, "below_conduction_band_eV": 3.58}]}, "structure": {"cell": {"a": 6.563, "b": 8.263, "c": 4.513, "beta": 104.86}, "sites": [["Zn", "4g", 0, 0.3094, 0], ["P", "4i", 0.2157, 0, 0.4071], ["O", "2c", 0, 0, 0.5], ["O", "4i", 0.382, 0, 0.7136], ["O", "8j", 0.2224, 0.153, 0.222]], "relaxed_in": "r²SCAN", "starting_structure": "a calculated one from the Materials Project"}, "ground_state": {"method": "r²SCAN", "program": "our DFT code", "energy_above_hull_meV_per_atom": 10, "magnetic_order": "none"}, "notes_on_the_results": {"notes": ["VASP then ran HSE06 on three of the defect's structures and on the perfect cell, with the atoms held. Those are the states that were stable in r²SCAN or might become so, and the hybrid hasn't tested any other charge. The valence-band top is the perfect cell's highest level, moved by r²SCAN's step from its k-point to the true top, and the gap of 5.9 eV is HSE06's by our DFT code.", "As the Fermi level rises through the gap, the defect's charge goes from 0 to −2. (0/−2) lies 2.35 eV above the valence-band top and 3.58 eV below the conduction-band bottom. It takes more than one electron at once (negative U), and there the charge −1 lies 0.23 eV higher. No positive state was found to be stable in the gap.", "Counting from the valence-band top, the study from r²SCAN's energies, in the same gap, has (0/−1) at 2.28 eV; (−1/−2) at 2.30 eV.", "At a charge of −2, it has 1 P at 1.53 Å and 1 Zn at 1.99 Å, and one O atom has moved 1.2 Å away from it. At a charge of 0, it has 1 O at 1.48 Å and 1 P at 1.61 Å, and one O atom has moved 0.7 Å away from it.", "At a charge of 0, HSE06 leaves a force of 1.3 eV/Å, net of any in the perfect cell, on an atom, so that state might gain up to some tenths of an eV by relaxing.", "No run was made at a positive charge, since the search stops where PBEsol shows no level of the defect's own for more holes, so such a state isn't ruled out. Not every starting structure settled in the search for a distortion that traps a hole at a charge of −2, so a lower state at a charge of −1 may have been missed.", "HSE06 often makes so wide a gap too narrow, by a few tenths of an eV or, in the widest, by over 2 eV, so levels may lie further from one edge or both than is given, and one just inside the true gap may be missed.", "The remaining notes are on the crystal's structure and ground state.", "The crystal lies 10 meV per atom above another structure of this formula, one from the Materials Project in space group Pbcm."]}, "run_times": {"this_property": ["Our DFT code, r²SCAN single point (11 atoms, 80 k-points): 6 s on 4 vCPUs (Intel Xeon).", "Our DFT code, HSE06 single point with band energies (11 atoms, 48 k-points, bands at 1 k-point): 12 s on 16 vCPUs (Intel Xeon).", "Our DFT code, r²SCAN single point with band energies (11 atoms, 192 k-points, bands at 4 k-points): 8 s on 4 vCPUs (Intel Xeon).", "Our DFT code, r²SCAN DFPT Γ-point phonons, permittivity and Born charges with their ground state (11 atoms, 80 k-points): 1.7 min on 16 vCPUs (Intel Xeon).", "pydefect, finite-size charge corrections, 17 runs: 2 to 6 s each on 4 vCPUs (Intel Xeon), summing to 51 s.", "Its runs, timed or not, include those on the perfect crystal, and the semilocal search for the defect's structures."]}}